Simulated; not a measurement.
{"formula": "Cs3Yb(SO4)3", "space_group": "Cc", "property": "effective masses", "method": {"name": "r²SCAN without spin–orbit coupling or phonons, as the bare bands' conductivity masses, averaged over each edge's carriers at 300 K", "program": "The DFT code and BoltzTraP2 26.3.1"}, "notes": ["A carrier's mass is the harmonic mean over directions.", "The distance to the next band is the least at one k-point, among the states within 0.1 eV of the edge.", "Spin–orbit coupling on its heavy atoms can change the masses markedly.", "The moments are held in their order, which a real crystal may have lost at 300 K. Another order, even of nearly the same energy, can halve or double a heavy mass.", "Values are capped at 50 mₑ. A heavier mass is only rough, and the interpolation's noise can make it far too light.", "Coordinates of k are in the reciprocal axes of the conventional cell.", "The remaining notes are on the crystal's structure and ground state.", "r²SCAN binds trivalent Yb too weakly, by about 0.6 eV for each Yb atom beyond its usual error, and divalent YbCl₂ by 0.4, in our tests against measurement. It also puts Yb's filled 4f levels too high, which narrows the gap of a compound of divalent Yb or closes it.", "Beside the open 4f shell of trivalent Ce, Eu or Yb, the gap in r²SCAN usually opens at the 4f levels, and was 4 to 8 times too narrow in our tests on five oxides.", "With spin–orbit coupling a gap in r²SCAN is usually too narrow, so it needn't be nearer the real one than the gap without.", "r²SCAN can choose the wrong magnetic order, or give one to a crystal that really has none."], "caution": "Some of these results are doubtful; see the notes after them.", "values": {"electron_mass_mₑ": "over 50", "electron_masses_by_direction_mₑ": {"at 19° from the normal to the ab plane": "over 50", "along b": "over 50", "at 19° from a": "over 50"}, "electron_density_of_states_mass_mₑ": 22, "effective_density_of_conduction_states_at_300_K_per_cm3": 2.7e+21, "conduction_bottom_at": "zone-boundary point k = (0.5, 0.5, −0.5)", "distance_to_the_next_conduction_band_of_its_spin_eV": 4.9, "hole_mass_mₑ": "over 50", "hole_masses_by_direction_mₑ": {"along b": "over 50", "at 10° from the normal to the ab plane": "over 50", "at 10° from a": "over 50"}, "hole_density_of_states_mass_mₑ": 21, "effective_density_of_valence_states_at_300_K_per_cm3": 2.4e+21, "valence_top_at": "zone-boundary point k = (0.5, 0.5, −0.5)", "distance_to_the_next_valence_band_of_its_spin_eV": 0.05}, "structure": {"cell": {"a": 11.281, "b": 16.191, "c": 9.538, "beta": 124.26}, "sites": [["Cs", "4a", 0, 0.0674, 0], ["Cs", "4a", 0.0869, 0.2364, 0.3932], ["Cs", "4a", 0.2842, 0.3047, 0.0227], ["Yb", "4a", 0.4546, 0.0006, 0.1895], ["S", "4a", 0.2173, 0.4416, 0.6044], ["S", "4a", 0.2396, 0.1023, 0.7931], ["S", "4a", 0.41, 0.1597, 0.4043], ["O", "4a", 0.083, 0.1088, 0.6927], ["O", "4a", 0.109, 0.4269, 0.4184], ["O", "4a", 0.1352, 0.4559, 0.6828], ["O", "4a", 0.2611, 0.1705, 0.2613], ["O", "4a", 0.2799, 0.0355, 0.718], ["O", "4a", 0.2921, 0.0756, 0.9696], ["O", "4a", 0.3037, 0.4857, 0.1285], ["O", "4a", 0.3049, 0.3672, 0.6784], ["O", "4a", 0.3076, 0.1801, 0.7985], ["O", "4a", 0.4143, 0.1133, 0.5432], ["O", "4a", 0.4844, 0.2386, 0.4705], ["O", "4a", 0.4895, 0.1089, 0.3509]], "relaxed_in": "r²SCAN", "starting_structure": "a calculated one from the Materials Project"}, "ground_state": {"method": "r²SCAN", "program": "dft", "energy_above_hull_meV_per_atom": 0, "magnetic_order": "antiferromagnetic", "kind_of_order_is_decided_in_this_method": false}, "notes_on_the_results": {"notes": ["Electrons, whose edge lies at the zone-boundary point k = (0.5, 0.5, −0.5): 29000 mₑ at 19° from the normal to the ab plane, 39000 along b and 45000 at 19° from a, with a harmonic mean of 36000. Their density-of-states mass, with all bands and valleys, is 22.4 mₑ. At the edge's own wavevector, the next band of its spin lies 5.77 eV higher. Among the states within 0.1 eV of the edge, that vertical distance falls to about 4.90 eV.", "The valence band comes within 0.02 eV of its top at the zone-boundary point k = (0.5, 0.5, −0.5) too.", "Holes, whose edge lies at the zone-boundary point k = (0.5, 0.5, −0.5): 220 mₑ along b, 240 at 10° from the normal to the ab plane and 400 at 10° from a, with a harmonic mean of 270. Their band comes within 0.02 eV of that edge at the zone-boundary point k = (0.5, 0.5, −0.5), where the gap counts as direct. Their density-of-states mass, with all bands and valleys, is 20.8 mₑ. At the edge's own wavevector, the next band of its spin lies 0.08 eV lower. Among the states within 0.1 eV of the edge, that vertical distance falls to about 0.05 eV.", "HSE06 puts the conduction bottom at Γ, so the electrons' masses may differ from these.", "HSE06 puts the valence top at Γ, so the holes' masses may differ from these.", "The gap of these bands, 0.96 eV, is well under HSE06's, 4.40, so their edges may be other states than the real ones, or have other shapes.", "The remaining notes are on the crystal's structure and ground state.", "The crystal's relaxation began in space group R3c with 38 atoms in the primitive cell, and didn't keep that symmetry.", "The magnetic order is undecided, since the lowest states are too close to rank with confidence.", "The gap depends on the order: in r²SCAN and on the same k-points, another state, with a net moment of 1.0 μB per formula unit, has a gap that is 0.06 eV narrower.", "The ground state's band edges weren't searched for again with spin–orbit coupling, so its gap with that may be too wide."], "on_the_method": {"known_error": "We have no test on magnets or on bands as narrow as its electrons' and holes', whose masses depend strongly on the functional, and whose real carriers often hop as small polarons."}}, "run_times": {"this_property": ["r²SCAN single point with band energies, 5 runs (38 atoms, 60 k-points, spin-polarised): from 2.0 min (bands at 2 k-points) to 20 min (bands at 320 k-points) on 16 vCPUs, summing to 39 min.", "BoltzTraP2, band interpolation and Boltzmann transport (38 atoms, 32 bands, 37 irreducible k-points): 5 s on 4 vCPUs (Intel Xeon).", "Together these used 10 vCPU-hours."]}}